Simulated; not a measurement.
{"formula": "Ta2WCu", "space_group": "P4/mmm", "property": "Bader charges", "method": {"name": "r²SCAN, with Bader's analysis of the density", "program": "our DFT code", "known_error": "In our tests on over 100 crystals, our DFT code's and VASP's mean charges of an element differed by 0.01 e in the median, and by about 0.3 e at most, in perchlorates, where our DFT code's match a calculation with all the electrons."}, "notes": ["A Bader charge is not an oxidation state: in a salt it's usually smaller, and in an alloy it also counts how the atoms share the space.", "Our own script averages the atoms' charges, and gives any maximum of the density on a bond between two like atoms of a non-metal or metalloid to those atoms.", "Electrons between the atoms, as in an electride, count as an atom's unless the density has a maximum there.", "The values leave out spin–orbit coupling."], "values": {"mean_charges_e": {"Ta": 0.8, "W": -0.77, "Cu": -0.83}, "mean_basin_volumes_Å3": {"Ta": 15.2, "W": 18.7, "Cu": 14.8}}, "structure": {"cell": {"a": 3.254, "c": 6.019}, "sites": [["Ta", "2g", 0, 0, 0.2529], ["W", "1c", 0.5, 0.5, 0], ["Cu", "1d", 0.5, 0.5, 0.5]], "relaxed_in": "r²SCAN", "starting_structure": "a calculated one from the Alexandria database"}, "ground_state": {"method": "r²SCAN", "program": "our DFT code", "energy_above_hull_meV_per_atom": 94, "magnetic_order": "none"}, "run_times": {"this_property": ["Our DFT code, r²SCAN single point with Bader charges (4 atoms, 3,200 k-points): 30 s on 4 vCPUs (AMD EPYC)."]}}